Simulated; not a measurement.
{"formula": "ScRh6Ga5", "space_group": "Cmmm", "property": "optical response and colour of a metal", "method": {"name": "r²SCAN", "program": "dft", "known_error": "In our tests on 21 metals, its reflectance near 633 nm missed the measured one by 4 percentage points in the median, but by 19 to 28 in copper, TiN and AuAl₂, and in an earlier test by 38 in VN."}, "notes": ["The spectrum is that of independent particles, without local fields or spin–orbit coupling. The free electrons' damping isn't calculated, but taken as 0.1 eV. The transitions between bands are smeared by 0.1 eV, and their lifetimes, which would smooth peaks and dips, are left out.", "A reflectance is a flat surface's at normal incidence, and the colour is that of its mirror reflection in daylight. They and ε are means over polarisations. The film is free-standing and has that mean ε, and the sunlight is AM1.5G. The sphere is far smaller than the wavelength, and a value for a range is a mean over photon energy.", "The lowest plasmon is taken as the first energy at which ε₁ rises through zero with an ε₂ under 2, or under 5 if that zero is sharp. The strongest peak of energy loss can lie far higher. Over 8 eV ε₁ often grazes zero, so the plasmon can be many eV wide, and another zero could have counted. Its energy hasn't been tested against measurement."], "structure": {"cell": {"a": 4.285, "b": 12.842, "c": 6.076}, "sites": [["Sc", "2a", 0, 0, 0], ["Rh", "4l", 0, 0.5, 0.2618], ["Rh", "8n", 0, 0.1709, 0.254], ["Ga", "2d", 0, 0, 0.5], ["Ga", "4i", 0, 0.3361, 0], ["Ga", "4j", 0, 0.3347, 0.5]], "relaxed_in": "r²SCAN", "starting_structure": "a calculated one from the Alexandria database"}, "values": {"unscreened_plasma_energy_of_free_electrons_eV": 3.92, "least_unscreened_plasma_energy_over_polarisations_eV": 3.44, "polarisation_of_plasmon_and_onset": "along a", "lowest_plasmon_eV": 18.88, "interband_onset_eV": null, "reflectance_percent": {"450 nm": 46, "550 nm": 44, "633 nm": 45, "650 nm": 46}, "permittivity_at_633_nm": {"ε1": 5.7, "ε2": 16}, "interband_ε2": {"0.5 eV": 20, "0.75 eV": 25, "1 eV": 23, "1.25 eV": 22, "1.5 eV": 19, "2 eV": 15, "3 eV": 14, "5 eV": 8.6}, "colour_CIELAB": {"L*": 73, "a*": 0, "b*": -2, "C*": 2}, "sunlight_absorbed_by_an_opaque_piece_percent": 50, "daylight_through_a_10_nm_film_percent": 28, "width_of_hyperbolic_range_eV": 0.0, "absorption_of_a_small_sphere_in_water_um2_per_um3": {"400 to 700 nm": 13, "700 to 1350 nm": 6.1}, "mean_interband_ε2_from_800_to_2500_nm": 22}, "ground_state": {"method": "r²SCAN", "program": "dft", "energy_above_hull_meV_per_atom": 0, "magnetic_order": "none"}, "notes_on_the_results": {"notes": ["The free electrons' plasma energy is 3.92 eV (4.4 along a, 3.9 along b and 3.4 along c). The plasmon is given for light polarised along a, where the crystal conducts best. That polarisation's ε₁ first rises through zero at 1.06 eV, but with an ε₂ of 22 that is too damped to count as a plasmon. The lowest zero that is sharp, or has little loss, is the plasmon at 18.88 eV.", "Up to 8 eV, the mean ε₂ of the transitions between bands has a local peak of 25 at 0.8 eV. For light polarised along a, the ε₂ of the transitions between bands is already over 1 at 0.3 eV, the lowest energy that is looked at, so no onset is given. A clear window, in which it stays under 1 just above the plasmon, is looked for only where the plasmon lies under 5 eV.", "At 633 nm, depending on the polarisation, it reflects 41% along a, 47% along b and 48% along c, a contrast of 7 points.", "The absorption of a small sphere of it in water has no strong, clear peak between 0.5 and 5 eV, but rises to 47 μm² per μm³ by 5 eV. The sphere's plasmon needs ε₁ near −3.5 and a small ε₂.", "From 6.45 eV to 7.44 eV, ε₁ is negative for one polarisation and positive for another, and that is the widest of several such stretches. But to count as hyperbolic it has to be larger in size than ε₂ in both, and no such range is 0.05 eV wide. Within that stretch it comes nearest at 6.58 eV, where ε is 0.70 + 9.2i along a, 0.04 + 9.7i along b and −0.67 + 9.0i along c."]}, "run_times": {"this_property": ["r²SCAN single point with independent-particle optics (12 atoms, 360 k-points, 180-point k-mesh for the optics, 178 bands, k·p interpolation between the k-points): 2.8 min on 4 vCPUs (AMD EPYC)."]}}